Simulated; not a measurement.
{"material": "amorphous B₀.₆Ta₀.₄O₁.₉ on GaN", "family": "amorphous insulators on GaN and silicon carbide", "design": {"channel": "GaN", "host": "B", "guest": "Ta", "share": 0.4, "nitrogen": 0}, "what": "one cell of amorphous B₀.₆Ta₀.₄O₁.₉", "formula": "Ta16B24O76", "method": "Quenched from the melt with the learned potential PET-MAD, which also gave the vibrations, and relaxed with its cell in r²SCAN (our DFT code). The gap with vibrations is from one snapshot, so its difference from the gap at rest is noisy. A gap is at Γ. It passes over one filled level for every 20 anions, and up to as many empty ones that are spread over fewer than ten atoms. The optical permittivity is from r²SCAN in VASP.", "check_against_measurements": {"summary": "Barriers for holes were compared with 18 photoemission values from three groups, mostly of simple oxides on GaN. A change of insulator within one group's values was 0.63 eV off, against 1.03 eV for predicting no change, but among the metal oxides alone it was hardly better than predicting no change. Barriers for electrons failed the same check (1.6 eV off, no better than no change), and oxynitrides, the interface's own dipole and the other properties are unchecked.", "properties": {"barrier for holes": {"bar": "missed, with an error in a change of 0.63 eV, where 0.5 was allowed and predicting no change gives 1.03", "least_change_taken_as_resolved": "0.65 eV"}}, "failed": {"barrier for electrons": "an error in a change of 1.63 eV, against a bar of 0.50 and 1.60 for predicting no change"}}, "known_limit": "Against 12 measured cases on GaN and SiC, ten of this method's conduction edges were within about 0.8 eV, as often high as low. MgO's was about 3 eV too low, and that of an oxide of Al and Ti 1.5 eV too high. So a change in the barrier for electrons between insulators was no better than predicting none.", "caveats": ["By our own rule, a cell is partly crystallised if its cations' strongest Bragg peak is over half a perfect crystal's. Glassy ones have 0.15 to 0.4 of it, and some lie between.", "The hybrid's gaps of these glasses can miss those of real films by about 2 eV either way. Silica's is 9.9 eV against a measured 8.9 (Afanas'ev and Stesmans, 2000), and MgO's barriers on GaN are 2.3 eV for holes and 0.1 for electrons, against a measured 1.2 and 2.8 (Supardan and colleagues, 2019)."], "quench_ps": 13.8, "partly_crystallised": false, "density_g_cm3": 4.397, "optical_permittivity_zz": 2.995, "gap_ev": {"r2scan": 4.245, "hse06": 5.346, "dielectric_dependent_pbe0": 6.926, "dielectric_dependent_pbe0_with_vibrations": 6.663}, "cations": {"B": {"anions_around": 3.0, "median_bond_angstrom": 1.362}, "Ta": {"anions_around": 5.375, "median_bond_angstrom": 1.931}}, "largest_force_left_ev_angstrom": 0.04, "structure_from_learned_potential": {"lattice_angstrom": [[11.712, 0.0, 0.0], [0.0, 11.712, 0.0], [0.0, 0.0, 11.712]], "sites_fractional": [["O", 0.5181, 0.6495, 0.3879], ["O", 0.6728, 0.2076, 0.933], ["O", 0.4406, 0.0605, 0.4034], ["O", 0.3418, 0.2374, 0.2346], ["O", 0.4626, 0.1117, 0.9007], ["O", 0.5332, 0.9627, 0.5509], ["O", 0.1575, 0.9978, 0.0167], ["Ta", 0.86, 0.4131, 0.9649], ["O", 0.2032, 0.5015, 0.8674], ["O", 0.6951, 0.0446, 0.047], ["O", 0.5165, 0.7302, 0.8064], ["O", 0.0104, 0.3719, 0.4106], ["O", 0.1252, 0.487, 0.6064], ["O", 0.3912, 0.7284, 0.9623], ["B", 0.2087, 0.447, 0.5352], ["O", 0.3019, 0.5138, 0.5217], ["Ta", 0.5413, 0.4586, 0.9978], ["B", 0.1449, 0.7187, 0.9517], ["O", 0.3297, 0.5251, 0.3025], ["O", 0.5287, 0.8512, 0.0299], ["O", 0.073, 0.0989, 0.7102], ["Ta", 0.0033, 0.6033, 0.1799], ["Ta", 0.4842, 0.318, 0.2212], ["B", 0.3497, 0.988, 0.4022], ["Ta", 0.7489, 0.211, 0.4904], ["O", 0.7745, 0.5925, 0.4618], ["B", 0.6174, 0.7408, 0.7497], ["O", 0.8757, 0.2633, 0.0557], ["O", 0.3512, 0.8907, 0.3397], ["B", 0.8111, 0.8609, 0.6091], ["B", 0.9381, 0.8302, 0.7748], ["B", 0.2161, 0.9002, 0.0317], ["O", 0.949, 0.5739, 0.3253], ["O", 0.9492, 0.0008, 0.293], ["O", 0.6921, 0.2922, 0.6222], ["O", 0.7346, 0.9428, 0.5694], ["B", 0.8337, 0.0269, 0.3046], ["O", 0.9111, 0.5053, 0.1025], ["O", 0.7468, 0.8276, 0.0628], ["O", 0.6815, 0.7663, 0.4178], ["Ta", 0.9426, 0.1947, 0.7314], ["O", 0.9332, 0.8192, 0.8919], ["B", 0.5285, 0.0549, 0.4776], ["O", 0.8347, 0.7632, 0.5499], ["O", 0.9599, 0.7558, 0.1534], ["B", 0.762, 0.7068, 0.476], ["O", 0.0866, 0.1857, 0.4124], ["O", 0.7763, 0.3537, 0.4156], ["O", 0.1827, 0.7413, 0.8436], ["Ta", 0.6236, 0.9165, 0.1503], ["B", 0.299, 0.4381, 0.8919], ["B", 0.6256, 0.9063, 0.5924], ["B", 0.1449, 0.8032, 0.7544], ["O", 0.0868, 0.6202, 0.9828], ["O", 0.5489, 0.4061, 0.8428], ["O", 0.2774, 0.717, 0.2798], ["O", 0.6988, 0.5037, 0.7127], ["Ta", 0.4383, 0.5153, 0.4314], ["O", 0.2507, 0.1743, 0.0696], ["O", 0.5719, 0.8014, 0.257], ["B", 0.2143, 0.0993, 0.9878], ["Ta", 0.5552, 0.1476, 0.0314], ["O", 0.0342, 0.8003, 0.7173], ["O", 0.4776, 0.2931, 0.043], ["O", 0.8839, 0.0822, 0.8373], ["O", 0.0254, 0.4327, 0.9332], ["B", 0.2558, 0.8262, 0.3118], ["B", 0.4159, 0.8287, 0.0162], ["O", 0.7047, 0.4263, 0.0121], ["O", 0.0569, 0.9841, 0.5152], ["O", 0.8628, 0.2918, 0.8433], ["O", 0.6066, 0.14, 0.4763], ["O", 0.852, 0.8789, 0.716], ["Ta", 0.3658, 0.1912, 0.7942], ["O", 0.1585, 0.5698, 0.204], ["B", 0.0996, 0.2982, 0.4324], ["O", 0.2152, 0.8783, 0.6971], ["Ta", 0.8833, 0.4721, 0.4407], ["O", 0.3762, 0.4791, 0.9655], ["O", 0.831, 0.5388, 0.8605], ["Ta", 0.8961, 0.8583, 0.0429], ["O", 0.2539, 0.015, 0.4652], ["O", 0.3311, 0.9027, 0.049], ["O", 0.1983, 0.3436, 0.4785], ["O", 0.4764, 0.2579, 0.6954], ["O", 0.7486, 0.9664, 0.2546], ["Ta", 0.0949, 0.0265, 0.3595], ["O", 0.3019, 0.1121, 0.6654], ["O", 0.8684, 0.1667, 0.5951], ["B", 0.0283, 0.4293, 0.6347], ["O", 0.1501, 0.8736, 0.3165], ["Ta", 0.1784, 0.016, 0.6213], ["O", 0.5209, 0.4645, 0.1633], ["O", 0.717, 0.6902, 0.7842], ["O", 0.5121, 0.4829, 0.5767], ["O", 0.5629, 0.6161, 0.9677], ["O", 0.9078, 0.0133, 0.0515], ["B", 0.7483, 0.5761, 0.787], ["B", 0.5885, 0.7371, 0.352], ["Ta", 0.5822, 0.3889, 0.6868], ["B", 0.4931, 0.6908, 0.9138], ["O", 0.0298, 0.3287, 0.6903], ["B", 0.1046, 0.5133, 0.925], ["O", 0.8107, 0.1189, 0.373], ["O", 0.511, 0.0323, 0.1455], ["O", 0.603, 0.2219, 0.1968], ["O", 0.4948, 0.3774, 0.3757], ["O", 0.9258, 0.4748, 0.5957], ["O", 0.1541, 0.7991, 0.0348], ["Ta", 0.8167, 0.1419, 0.9732], ["B", 0.2564, 0.6037, 0.2623], ["O", 0.311, 0.3354, 0.836], ["O", 0.1993, 0.0895, 0.2466], ["B", 0.2628, 0.1653, 0.186], ["O", 0.6127, 0.8091, 0.6551], ["O", 0.2343, 0.1211, 0.8783]]}, "structure_after_r2scan": {"lattice_angstrom": [[12.043, -0.296, -0.148], [-0.296, 11.516, 0.366], [-0.148, 0.366, 11.922]], "sites_fractional": [["O", 0.5332, 0.6406, 0.4003], ["O", 0.6637, 0.2102, 0.9218], ["O", 0.4213, 0.0792, 0.4266], ["O", 0.3385, 0.2384, 0.2189], ["O", 0.4535, 0.1027, 0.9162], ["O", 0.5401, 0.9543, 0.5262], ["O", 0.1759, 0.962, 0.0398], ["Ta", 0.8564, 0.4189, 0.966], ["O", 0.1975, 0.4851, 0.8764], ["O", 0.6942, 0.0487, 0.0473], ["O", 0.5227, 0.7231, 0.7743], ["O", 0.0089, 0.3832, 0.4135], ["O", 0.1438, 0.4856, 0.605], ["O", 0.4122, 0.7504, 0.9271], ["B", 0.2176, 0.4387, 0.5383], ["O", 0.3201, 0.4914, 0.5284], ["Ta", 0.5451, 0.4645, 0.9774], ["B", 0.161, 0.7014, 0.9624], ["O", 0.3318, 0.5428, 0.3124], ["O", 0.5476, 0.8477, 0.0342], ["O", 0.0624, 0.1079, 0.7175], ["Ta", 0.012, 0.6075, 0.1693], ["Ta", 0.4809, 0.3208, 0.2046], ["B", 0.3306, 0.0043, 0.426], ["Ta", 0.7485, 0.2063, 0.4909], ["O", 0.7972, 0.6093, 0.4582], ["B", 0.6194, 0.7219, 0.7177], ["O", 0.8572, 0.2675, 0.0572], ["O", 0.3307, 0.9029, 0.3726], ["B", 0.8117, 0.8737, 0.6071], ["B", 0.9214, 0.8335, 0.7855], ["B", 0.246, 0.8733, 0.0433], ["O", 0.945, 0.5771, 0.3071], ["O", 0.9398, 0.0036, 0.2988], ["O", 0.6754, 0.2498, 0.623], ["O", 0.7374, 0.9572, 0.564], ["B", 0.8309, 0.035, 0.3125], ["O", 0.9108, 0.5161, 0.0907], ["O", 0.7581, 0.8306, 0.0928], ["O", 0.6913, 0.7725, 0.4157], ["Ta", 0.938, 0.2027, 0.7361], ["O", 0.9104, 0.8303, 0.9002], ["B", 0.5258, 0.0584, 0.4651], ["O", 0.8423, 0.7844, 0.5465], ["O", 0.9866, 0.7656, 0.1386], ["B", 0.7761, 0.7215, 0.4739], ["O", 0.0733, 0.196, 0.3993], ["O", 0.7783, 0.3612, 0.4309], ["O", 0.1743, 0.742, 0.8541], ["Ta", 0.6287, 0.9175, 0.1583], ["B", 0.2981, 0.4327, 0.8866], ["B", 0.632, 0.9047, 0.5708], ["B", 0.1251, 0.8047, 0.7695], ["O", 0.0981, 0.6005, 0.9933], ["O", 0.5563, 0.4233, 0.825], ["O", 0.255, 0.726, 0.3129], ["O", 0.7253, 0.4659, 0.6931], ["Ta", 0.4431, 0.5032, 0.4287], ["O", 0.2403, 0.1604, 0.0691], ["O", 0.5694, 0.7999, 0.2648], ["B", 0.2157, 0.0732, 0.9992], ["Ta", 0.5557, 0.1501, 0.0306], ["O", 0.0147, 0.7943, 0.7423], ["O", 0.4781, 0.295, 0.028], ["O", 0.8678, 0.0839, 0.8345], ["O", 0.0207, 0.4176, 0.944], ["B", 0.2372, 0.835, 0.3436], ["B", 0.4395, 0.8298, 0.0048], ["O", 0.7027, 0.4337, 0.0023], ["O", 0.0411, 0.9985, 0.5237], ["O", 0.8586, 0.2919, 0.8491], ["O", 0.6081, 0.1404, 0.4448], ["O", 0.8428, 0.8816, 0.7168], ["Ta", 0.3556, 0.1828, 0.8076], ["O", 0.1572, 0.5714, 0.221], ["B", 0.0913, 0.3057, 0.4302], ["O", 0.188, 0.8859, 0.7054], ["Ta", 0.8906, 0.484, 0.4384], ["O", 0.3833, 0.4835, 0.9412], ["O", 0.8364, 0.5351, 0.844], ["Ta", 0.8966, 0.8708, 0.0484], ["O", 0.2358, 0.0329, 0.4789], ["O", 0.3574, 0.8931, 0.0463], ["O", 0.1906, 0.3399, 0.4812], ["O", 0.4774, 0.2425, 0.721], ["O", 0.7422, 0.9798, 0.2638], ["Ta", 0.0828, 0.0337, 0.3677], ["O", 0.2867, 0.1231, 0.6759], ["O", 0.8718, 0.1827, 0.5982], ["B", 0.0393, 0.443, 0.6322], ["O", 0.1345, 0.8782, 0.3452], ["Ta", 0.16, 0.0292, 0.6301], ["O", 0.5165, 0.47, 0.1411], ["O", 0.7077, 0.6579, 0.7489], ["O", 0.5262, 0.4507, 0.5655], ["O", 0.5662, 0.627, 0.9501], ["O", 0.909, 0.029, 0.0475], ["B", 0.756, 0.552, 0.7616], ["B", 0.5965, 0.7355, 0.3596], ["Ta", 0.5907, 0.3647, 0.6842], ["B", 0.5012, 0.6982, 0.885], ["O", 0.0217, 0.3464, 0.7002], ["B", 0.1049, 0.495, 0.9351], ["O", 0.8178, 0.1252, 0.3803], ["O", 0.5184, 0.0276, 0.149], ["O", 0.5969, 0.2292, 0.1868], ["O", 0.4885, 0.3768, 0.3557], ["O", 0.9499, 0.5002, 0.5844], ["O", 0.2004, 0.7607, 0.0496], ["Ta", 0.8076, 0.1501, 0.9643], ["B", 0.2487, 0.6141, 0.282], ["O", 0.3046, 0.3279, 0.8361], ["O", 0.1876, 0.0947, 0.2534], ["B", 0.2544, 0.1628, 0.184], ["O", 0.6253, 0.7969, 0.6248], ["O", 0.2323, 0.0928, 0.889]]}, "run_times": ["r²SCAN and HSE06 on the channel's crystal in our DFT code (4 atoms): 11 s on 16 vCPUs (Intel Xeon).", "melt, quench and vibrations of the glass with PET-MAD, 6 runs (116 atoms): 1,143 to 2,749 s each on 4 vCPUs (AMD EPYC, Intel Xeon).", "r²SCAN relaxation of the glass in our DFT code, 6 runs (116 atoms): 215 to 746 s each on 16 vCPUs (AMD EPYC, Intel Xeon).", "levels of the glass in our DFT code, once with HSE06 and twice with dielectric-dependent PBE0, 6 runs (116 atoms): 225 to 488 s each on 16 vCPUs (AMD EPYC, Intel Xeon).", "melt and quench of the insulator on the channel with PET-MAD, 10 runs (293 atoms): 819 to 2,374 s each on 16 vCPUs (AMD EPYC, Intel Xeon).", "r²SCAN relaxation of the stack in our DFT code, 10 runs (383 atoms): 414 to 1,333 s each on 16 vCPUs (AMD EPYC, Intel Xeon)."]}